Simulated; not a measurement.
{"formula": "Ca2CrAsO6", "space_group": "P2_1/m", "property": "infrared spectrum", "method": {"name": "r²SCAN+U (U = 1 eV on Cr), from the harmonic vibrations at Γ and the Born charges, with those charges from Berry phases, and with the electronic permittivity in HSE06", "program": "dft", "known_error": "In our tests of r²SCAN on 200 measured infrared and Raman lines of 41 crystals, half of the frequencies were within 1.6% and nine in ten within 7%, soft ones worst, but no intensity was compared with a measurement; none of those tests was on a magnet."}, "notes": ["In our tests HSE06's electronic permittivity was 5% below the measured one in MnO, and 7 to 25% below PBEsol+U's in four oxides.", "By symmetry, the optical modes are 14Ag + 10Bg, seen in Raman spectra alone; and 15Au + 18Bu, seen in infrared spectra alone.", "Only a few kinds of bond are examined in naming a mode's motion, so it may also stretch others.", "The lines are at their harmonic, transverse frequencies. Stability away from Γ wasn't calculated. Intensities are areas, averaged over directions and for a mole of the formula as it's written. A relative one has the largest as 100, and is null where symmetry forbids the line. Brackets give the direction of the field that is absorbed. Only the main shares of the kinetic energy are given.", "The remaining notes are on the crystal's structure and ground state.", "In our tests on oxides, the gap in r²SCAN with a U missed measured ones by 0.5 eV on average, and was about as often too wide as too narrow.", "r²SCAN+U can choose the wrong magnetic order, or give one to a crystal that really has none."], "caution": "Some of these results are doubtful; see the notes after them.", "structure": {"cell": {"a": 5.267, "b": 7.567, "c": 5.312, "beta": 90.02}, "sites": [["Ca", "2e", 0.0127, 0.25, 0.4541], ["Ca", "2e", 0.5003, 0.25, 0.9637], ["Cr", "2a", 0, 0, 0], ["As", "2d", 0.5, 0, 0.5], ["O", "2e", 0.5788, 0.25, 0.5156], ["O", "2e", 0.9373, 0.25, 0.0132], ["O", "4f", 0.2233, 0.0368, 0.6945], ["O", "4f", 0.3082, 0.0366, 0.2222]], "relaxed_in": "r²SCAN+U (U = 1 eV on Cr)", "starting_structure": "a guess, made by putting other elements into a known structure and scaling its cell"}, "values": {"infrared_active_lines": 33, "strongest_line_cm-1": 71, "its_intensity_km_per_mol": 1241, "total_intensity_km_per_mol": 9450, "highest_polar_longitudinal_frequency_cm-1": 784, "lines": [{"frequency_cm-1": 71, "symmetry": "Au (∥ b)", "relative_intensity": 100, "raman_active": false, "kinetic_energy": "As 67%, O 28%", "motion": "stretches As–O"}, {"frequency_cm-1": 158, "symmetry": "Au (∥ b)", "relative_intensity": 8, "raman_active": false, "kinetic_energy": "Ca 42%, O 29%, As 18%"}, {"frequency_cm-1": 165, "symmetry": "Ag", "relative_intensity": null, "raman_active": true, "kinetic_energy": "Ca 66%, O 34%"}, {"frequency_cm-1": 168, "symmetry": "Bu (⊥ b)", "relative_intensity": 10, "raman_active": false, "kinetic_energy": "Ca 68%"}, {"frequency_cm-1": 168, "symmetry": "Ag", "relative_intensity": null, "raman_active": true, "kinetic_energy": "O 67%, Ca 33%"}, {"frequency_cm-1": 176, "symmetry": "Bu (⊥ b)", "relative_intensity": 6, "raman_active": false, "kinetic_energy": "Ca 64%"}, {"frequency_cm-1": 180, "symmetry": "Au (∥ b)", "relative_intensity": 1, "raman_active": false, "kinetic_energy": "O 34%, As 32%, Cr 25%"}, {"frequency_cm-1": 183, "symmetry": "Ag", "relative_intensity": null, "raman_active": true, "kinetic_energy": "Ca 91%"}, {"frequency_cm-1": 196, "symmetry": "Bg", "relative_intensity": null, "raman_active": true, "kinetic_energy": "O 89%"}, {"frequency_cm-1": 197, "symmetry": "Au (∥ b)", "relative_intensity": 4, "raman_active": false, "kinetic_energy": "Ca 46%, O 22%, As 18%"}, {"frequency_cm-1": 200, "symmetry": "Ag", "relative_intensity": null, "raman_active": true, "kinetic_energy": "O 93%"}, {"frequency_cm-1": 223, "symmetry": "Bg", "relative_intensity": null, "raman_active": true, "kinetic_energy": "Ca 93%"}, {"frequency_cm-1": 224, "symmetry": "Au (∥ b)", "relative_intensity": 32, "raman_active": false, "kinetic_energy": "Ca 54%, Cr 18%, O 16%"}, {"frequency_cm-1": 230, "symmetry": "Bu (⊥ b)", "relative_intensity": 17, "raman_active": false, "kinetic_energy": "Ca 51%, O 25%"}, {"frequency_cm-1": 235, "symmetry": "Bu (⊥ b)", "relative_intensity": 16, "raman_active": false, "kinetic_energy": "Ca 52%, O 20%, As 17%"}, {"frequency_cm-1": 246, "symmetry": "Ag", "relative_intensity": null, "raman_active": true, "kinetic_energy": "Ca 98%"}, {"frequency_cm-1": 251, "symmetry": "Bu (⊥ b)", "relative_intensity": 1, "raman_active": false, "kinetic_energy": "As 42%, Ca 26%, O 19%"}, {"frequency_cm-1": 255, "symmetry": "Bg", "relative_intensity": null, "raman_active": true, "kinetic_energy": "Ca 73%, O 27%"}, {"frequency_cm-1": 264, "symmetry": "Ag", "relative_intensity": null, "raman_active": true, "kinetic_energy": "Ca 81%, O 19%"}, {"frequency_cm-1": 273, "symmetry": "Au (∥ b)", "relative_intensity": 2, "raman_active": false, "kinetic_energy": "O 52%, Cr 36%"}, {"frequency_cm-1": 289, "symmetry": "Ag", "relative_intensity": null, "raman_active": true, "kinetic_energy": "O 96%"}, {"frequency_cm-1": 291, "symmetry": "Au (∥ b)", "relative_intensity": 22, "raman_active": false, "kinetic_energy": "Cr 52%, O 45%"}, {"frequency_cm-1": 294, "symmetry": "Bu (⊥ b)", "relative_intensity": 29, "raman_active": false, "kinetic_energy": "O 66%, Cr 22%"}, {"frequency_cm-1": 307, "symmetry": "Bu (⊥ b)", "relative_intensity": 14, "raman_active": false, "kinetic_energy": "O 47%, Ca 25%, Cr 18%"}, {"frequency_cm-1": 313, "symmetry": "Bu (⊥ b)", "relative_intensity": 24, "raman_active": false, "kinetic_energy": "O 80%"}, {"frequency_cm-1": 331, "symmetry": "Au (∥ b)", "relative_intensity": 11, "raman_active": false, "kinetic_energy": "Cr 47%, O 35%"}, {"frequency_cm-1": 342, "symmetry": "Ag", "relative_intensity": null, "raman_active": true, "kinetic_energy": "O 89%"}, {"frequency_cm-1": 344, "symmetry": "Bg", "relative_intensity": null, "raman_active": true, "kinetic_energy": "O 93%"}, {"frequency_cm-1": 355, "symmetry": "Bu (⊥ b)", "relative_intensity": 56, "raman_active": false, "kinetic_energy": "O 70%"}, {"frequency_cm-1": 360, "symmetry": "Bg", "relative_intensity": null, "raman_active": true, "kinetic_energy": "O 94%"}, {"frequency_cm-1": 360, "symmetry": "Au (∥ b)", "relative_intensity": 0, "raman_active": false, "kinetic_energy": "O 40%, Cr 34%, As 22%"}, {"frequency_cm-1": 366, "symmetry": "Bu (⊥ b)", "relative_intensity": 42, "raman_active": false, "kinetic_energy": "O 62%, As 18%"}, {"frequency_cm-1": 371, "symmetry": "Ag", "relative_intensity": null, "raman_active": true, "kinetic_energy": "O 95%"}, {"frequency_cm-1": 380, "symmetry": "Bu (⊥ b)", "relative_intensity": 46, "raman_active": false, "kinetic_energy": "O 51%, Cr 31%"}, {"frequency_cm-1": 413, "symmetry": "Bu (⊥ b)", "relative_intensity": 17, "raman_active": false, "kinetic_energy": "Cr 42%, O 41%"}, {"frequency_cm-1": 419, "symmetry": "Au (∥ b)", "relative_intensity": 3, "raman_active": false, "kinetic_energy": "As 42%, O 41%"}, {"frequency_cm-1": 434, "symmetry": "Bu (⊥ b)", "relative_intensity": 25, "raman_active": false, "kinetic_energy": "O 67%, Cr 20%"}, {"frequency_cm-1": 436, "symmetry": "Au (∥ b)", "relative_intensity": 12, "raman_active": false, "kinetic_energy": "O 57%, As 34%"}, {"frequency_cm-1": 449, "symmetry": "Ag", "relative_intensity": null, "raman_active": true, "kinetic_energy": "O 99%"}, {"frequency_cm-1": 463, "symmetry": "Bu (⊥ b)", "relative_intensity": 7, "raman_active": false, "kinetic_energy": "O 53%, As 25%"}, {"frequency_cm-1": 488, "symmetry": "Bu (⊥ b)", "relative_intensity": 26, "raman_active": false, "kinetic_energy": "O 58%, As 27%"}, {"frequency_cm-1": 500, "symmetry": "Ag", "relative_intensity": null, "raman_active": true, "kinetic_energy": "O 99%"}, {"frequency_cm-1": 510, "symmetry": "Bg", "relative_intensity": null, "raman_active": true, "kinetic_energy": "O 100%"}, {"frequency_cm-1": 516, "symmetry": "Bg", "relative_intensity": null, "raman_active": true, "kinetic_energy": "O 93%", "motion": "stretches As–O"}, {"frequency_cm-1": 534, "symmetry": "Ag", "relative_intensity": null, "raman_active": true, "kinetic_energy": "O 99%"}, {"frequency_cm-1": 547, "symmetry": "Au (∥ b)", "relative_intensity": 0, "raman_active": false, "kinetic_energy": "O 96%", "motion": "stretches As–O"}, {"frequency_cm-1": 547, "symmetry": "Bu (⊥ b)", "relative_intensity": 13, "raman_active": false, "kinetic_energy": "O 69%, As 17%"}, {"frequency_cm-1": 561, "symmetry": "Bg", "relative_intensity": null, "raman_active": true, "kinetic_energy": "O 100%", "motion": "stretches As–O and Cr–O"}, {"frequency_cm-1": 571, "symmetry": "Ag", "relative_intensity": null, "raman_active": true, "kinetic_energy": "O 100%", "motion": "stretches As–O and Cr–O"}, {"frequency_cm-1": 607, "symmetry": "Au (∥ b)", "relative_intensity": 92, "raman_active": false, "kinetic_energy": "O 85%, Cr 15%", "motion": "stretches Cr–O"}, {"frequency_cm-1": 631, "symmetry": "Au (∥ b)", "relative_intensity": 0, "raman_active": false, "kinetic_energy": "O 94%", "motion": "stretches As–O and Cr–O"}, {"frequency_cm-1": 638, "symmetry": "Bu (⊥ b)", "relative_intensity": 68, "raman_active": false, "kinetic_energy": "O 93%", "motion": "stretches As–O and Cr–O"}, {"frequency_cm-1": 648, "symmetry": "Au (∥ b)", "relative_intensity": 0, "raman_active": false, "kinetic_energy": "O 94%", "motion": "stretches As–O and Cr–O"}, {"frequency_cm-1": 662, "symmetry": "Bu (⊥ b)", "relative_intensity": 55, "raman_active": false, "kinetic_energy": "O 95%", "motion": "stretches As–O and Cr–O"}, {"frequency_cm-1": 725, "symmetry": "Bg", "relative_intensity": null, "raman_active": true, "kinetic_energy": "O 98%", "motion": "stretches Cr–O and As–O"}, {"frequency_cm-1": 753, "symmetry": "Ag", "relative_intensity": null, "raman_active": true, "kinetic_energy": "O 100%", "motion": "stretches As–O and Cr–O"}, {"frequency_cm-1": 780, "symmetry": "Bg", "relative_intensity": null, "raman_active": true, "kinetic_energy": "O 100%", "motion": "stretches Cr–O"}]}, "ground_state": {"method": "r²SCAN+U", "program": "dft", "energy_above_hull_meV_per_atom": 108, "magnetic_order": "antiferromagnetic"}, "notes_on_the_results": {"notes": ["The second strongest line, at 607 cm⁻¹, is 92% as strong as the strongest, so a small error could make them change places.", "The Born charges, as means over directions and each element's atoms, are 2.48 for Ca, 3.67 for Cr, 5.26 for As and −2.31 for O. A line's dipole needn't follow from the mean Born charges, since their principal values run from −4.07 to −1.61 for O."]}, "run_times": {"this_property": ["r²SCAN+U finite-difference Γ-point phonons with their ground state (20 atoms, 72 k-points, spin-polarised): 12 min on 16 vCPUs (Intel Xeon).", "r²SCAN+U single point with Berry-phase polarisation, 35 runs (20 atoms, 144 k-points, spin-polarised): 17 to 65 s each on 16 vCPUs, summing to 22 min.", "HSE06 single point (20 atoms, 24 k-points, spin-polarised): 51 s on 16 vCPUs (Intel Xeon).", "HSE06 DFPT permittivity and Born charges with their ground state (20 atoms, 24 k-points, further k-points of its own for the field's response, spin-polarised): 7.2 min on 32 vCPUs (Intel Xeon).", "Together these used 13 vCPU-hours."]}}